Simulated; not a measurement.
{"formula": "Ca6MnO8", "space_group": "Fm-3m", "property": "band gap and magnetic moments under pressure", "method": {"name": "r²SCAN+U (U = 1.7 eV on Mn), from cells of slightly less and more volume with the shape and atoms relaxed, at 0 K", "program": "dft", "known_error": "In our tests of r²SCAN on nine mostly stiff crystals without moments, the gap's dE/d ln V was on average 1.0 eV from the measured one and its dE/dP 7 meV per GPa, though a soft crystal's error per GPa can be many times that, and those tests say nothing of a magnet's slopes."}, "notes": ["The remaining notes are on the crystal's structure and ground state.", "In our tests on oxides, the gap in r²SCAN with a U missed measured ones by 0.5 eV on average, and was about as often too wide as too narrow.", "r²SCAN+U can choose the wrong magnetic order, or give one to a crystal that really has none."], "structure": {"cell": {"a": 9.379}, "sites": [["Ca", "24d", 0, 0.25, 0.25], ["Mn", "4a", 0, 0, 0], ["O", "8c", 0.25, 0.25, 0.25], ["O", "24e", 0.2106, 0, 0]], "relaxed_in": "r²SCAN+U (U = 1.7 eV on Mn)", "starting_structure": "a calculated one, made by putting other elements into a structure from the Materials Project or the Crystallography Open Database and relaxing it with the learned potential PET-OMat"}, "values": {"gap_slope_with_pressure_meV_per_GPa": 18.0, "gap_slope_with_log_volume_eV": -2.08, "least_direct_gap_slope_with_log_volume_eV": -2.08, "log_moment_slope_with_log_volume": 0.39, "hydrostatic_bulk_modulus_GPa": 116}, "ground_state": {"method": "r²SCAN+U", "program": "dft", "energy_above_hull_meV_per_atom": 19, "band_gap_eV": 2.63, "magnetic_order": "antiferromagnetic"}, "notes_on_the_results": {"notes": ["With 2% less and more volume (steps of 0.02 in ln V), and the shape and atoms relaxed, in the same magnetic order, the pressure changes by +2.42 and −2.22 GPa, which is a bulk modulus of 116 GPa.", "The r²SCAN+U gap changes by +41 meV when squeezed and by −43 meV when stretched, so dE/d ln V is −2.08 eV and dE/dP is 18.0 meV per GPa.", "The gap stays direct, so the least direct gap has nearly the same slope.", "The integral of the spin density's size, which is 0.24 μB per atom, changes by −0.76% when squeezed and by +0.79% when stretched, so d ln m/d ln V is 0.39."]}, "run_times": {"this_property": ["r²SCAN+U relaxation in a fixed cell, 5 runs (30 atoms, 96 k-points, spin-polarised): from 17 s (1 step) to 27 s (3 steps) on 16 vCPUs (AMD EPYC), summing to 1.8 min.", "r²SCAN+U single point with band energies, 3 runs (30 atoms, 96 k-points, spin-polarised): from 27 s (bands at 15 k-points) to 39 s (bands at 46 k-points) on 16 vCPUs (AMD EPYC), summing to 1.8 min.", "Together these used 56 vCPU-minutes."]}}